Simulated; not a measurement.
{"step": "N2* → 2 N*", "covered_by": "NH*, 10 in the cell, or 9.8 a nm²", "face": "Ru(0001)", "about": "Part of a network of reactions for the thermal atomic layer deposition of Ru on itself. The slab was cut from the crystal at rev-vdW-DF2's lattice (a = 2.711, c = 4.276 Å), and is 6.4 Å thick, with its lowest 50% of atoms held. In rev-vdW-DF2's tests of this slab with Cl, CO and an adatom, a finer k-mesh than the energies' moved an energy of adsorption by up to 0.01 eV (0.5%), a wider cell (where the site was the same) by 0.01 eV (0.6%), and more held layers by 0.07 eV (3.3%), where the percentages are of those energies' mean size.", "method": "Plane-wave PAW DFT in our DFT code. rev-vdW-DF2 made the structures and vibrations, from starts that learned potentials proposed, and r²SCAN+rVV10, optB88-vdW and RPBE are single points on those structures. optB88-vdW is close kin to rev-vdW-DF2, so their agreement shows little. RPBE has no dispersion, so it binds large fragments too weakly, to the slab and to each other. A star marks what is adsorbed. Energies are electronic, with no zero-point energy unless they say so. PET-MAD ran with D3 dispersion. The slab is Ru64, with its lowest 32 atoms held, in a cell of 1.02 nm² by 22.5 Å, with a dipole correction. Its k-mesh is 2×2 shifted for structures and 3×3 shifted for energies, which are extrapolated from a Gaussian smearing of 0.2 eV. Each energy had a search for lower electronic states. rev-vdW-DF2's also tested for a magnet, and the other methods have spin only where it found one. In a bond or a structure the slab's atoms are marked (s) and the layer's (l), and z is from the slab's highest atom under the layer alone. Atoms count as bonded within 1.22 times the sum of their covalent radii plus 0.1 Å, and hollows of different stacking aren't told apart. Wavenumbers are with the slab held still, so by the reduced mass the stretch of a bond to one of its atoms is too low, by up to about half where that atom is much the lighter. The layer is held still too, so the stretch of a heavy atom's bond to one of its light atoms can be several times too low. The layer's copies are spectators, and whatever the equation names is added to them. Every structure has that same count, which stay whole on the slab but are arranged anew, and its energy is taken against the layer alone, as its own search arranged it, which needn't be the lowest way. What is added can squeeze the spectators into the rest of a small cell, which can cost more than on a wide face at this coverage. Only a metal atom that is added, bare or in a complex, may bond to spectators, and not if one of its ligands is their like. Any other bond to one counts as another species, and so as another step. Whether such a layer would form, or last at a process's temperature, isn't tested here. Each reactant and product is at its lowest found, in a cell of its own with the whole layer.", "the_layer_alone_in_rev-vdW-DF2": {"copies_by_their_bonds": {"N to 3 Ru": 10}}, "search": "The learned potential PET-MAD began 18 scans and 40 guesses with the bonds half made, tried tops in 112 further arrangements of the spectators, and refined the lowest. DFT tried 3 of its lowest paths, and a lower one may exist. Moves between sites, of the spectators too, are taken to be faster than the step.", "known_errors": ["Against 15 barriers of small molecules on Ru, Rh, Ir and NiAl, derived from measurements (three are those of functionals that match molecular beams, one of them RPBE), the mean absolute error was 0.41 eV (46% of the mean size) in rev-vdW-DF2, 0.50 (55%) in r²SCAN+rVV10, 0.35 (39%) in optB88-vdW and 0.16 (18%) in RPBE. On average rev-vdW-DF2 put the 7 from the gas 0.56 eV (77%) too low, the 5 splittings on the surface 0.29 eV (31%) too low and the 3 recombinations 0.28 eV (22%) too high. In rev-vdW-DF2, 29 differences between them of over 0.2 eV (0.87 on average) were 58% off, and 86% had the right sign. So rev-vdW-DF2 missed our pass mark (0.2 eV and 25%, with differences under 50% off and 85% right in sign). RPBE met it. Trends between faces are barely tested. No measured case had a halogen, a precursor or a large ligand, or was on Mo or a silicide.", "That check is of clean faces. Among spectators only two values were checked, water's binding among O on Ru and CO's barrier to burning among O on Rh (with 0.44 of a layer, against the measured 0.5), and the mean absolute error was 0.18 eV (20% of the mean size) in rev-vdW-DF2, 0.33 (37%) in r²SCAN+rVV10, 0.18 (21%) in optB88-vdW and 0.27 (30%) in RPBE. These are too few for a pass.", "A lower arrangement may exist. A fragment that is no step's reactant has seldom had such a start.", "Of 161 random states and tops on covered faces, a search twice as long from another seed found one lower by over 0.1 eV for 29 (18%), by 1.12 eV at most, and only a higher one for 25. It found one for 1 of the 2 that had none.", "In 14 random cases with no spin in the narrower cells, VASP's r²SCAN+rVV10 gave the saddles' heights over their two ends within 0.008 eV of this program's on average (1.0% of their mean size), and 0.04 eV at worst."], "outcome": "The top is a saddle that was converged on DFT's forces, with a negative curvature along its mode. DFT relaxations from its two sides gave the structures before and after it. Those could stop at 0.05 eV/Å, so either may be a shelf and no true minimum.", "top_above_the_reactants_eV": {"covered": {"rev-vdW-DF2": 2.48, "r²SCAN+rVV10": 2.55, "optB88-vdW": 2.57, "RPBE": 2.8, "range": "0.32 eV, 12% of their mean size (0.09 eV without RPBE)"}, "clean": {"rev-vdW-DF2": 1.43, "r²SCAN+rVV10": 1.45, "optB88-vdW": 1.55, "RPBE": 1.83}}, "top_above_the_free_molecule_eV": {"covered": {"rev-vdW-DF2": 2.01, "r²SCAN+rVV10": 1.97, "optB88-vdW": 2.15, "RPBE": 3.06, "range": "1.09 eV, 47% of their mean size (0.18 eV without RPBE)", "signs": "agree"}, "clean": {"rev-vdW-DF2": 0.69, "r²SCAN+rVV10": 0.61, "optB88-vdW": 0.82, "RPBE": 1.52}}, "top_above_the_products_eV": {"covered": {"rev-vdW-DF2": 2.07, "r²SCAN+rVV10": 2.19, "optB88-vdW": 2.0, "RPBE": 1.92, "range": "0.27 eV, 13% of their mean size (0.19 eV without RPBE)"}, "clean": {"rev-vdW-DF2": 3.12, "r²SCAN+rVV10": 3.36, "optB88-vdW": 3.12, "RPBE": 3.02}}, "reaction_energy_eV": {"covered": {"rev-vdW-DF2": 0.41, "r²SCAN+rVV10": 0.36, "optB88-vdW": 0.57, "RPBE": 0.88, "range": "0.52 eV, 94% of their mean size (0.21 eV without RPBE)", "signs": "agree"}, "clean": {"rev-vdW-DF2": -1.69, "r²SCAN+rVV10": -1.9, "optB88-vdW": -1.57, "RPBE": -1.19}}, "rise_of_the_top_from_the_clean_face_eV": {"rev-vdW-DF2": 1.31, "r²SCAN+rVV10": 1.36, "optB88-vdW": 1.33, "RPBE": 1.54, "range": "0.23 eV, 17% of their mean size (0.05 eV without RPBE)", "signs": "agree"}, "rates": {"about": "By transition-state theory, at kT/h over the highest in free energy of the top and the two sides, with no tunnelling, diffusion or count of equivalent paths. Where two fragments meet, a constant is per site, and is to be multiplied by both coverages. The adsorbate's atoms vibrate harmonically on a rigid slab, with imaginary modes and those under 50 cm⁻¹ raised to that, which understates the entropy of what is loosely bound. They leave out the layer's own vibrations and the entropy of its arrangements.", "°C": [200, 300, 400], "forward": {"rev-vdW-DF2_zero_point_change_to_the_top_eV": -0.06, "rev-vdW-DF2_prefactor_over_the_top_at_300_°C_per_s": "5.7e+11", "log10_rate_constant_per_s": {"rev-vdW-DF2": [-14.0, -9.5, -6.3], "r²SCAN+rVV10": [-14.8, -10.1, -6.9], "optB88-vdW": [-15.0, -10.3, -7.0], "RPBE": [-17.4, -12.3, -8.7], "range": [3.4, 2.8, 2.4], "range_without_RPBE": [1.0, 0.8, 0.7]}}, "backward": {"rev-vdW-DF2_zero_point_change_to_the_top_eV": -0.05, "rev-vdW-DF2_prefactor_over_the_top_at_300_°C_per_s": "1.5e+13", "log10_rate_constant_per_s": {"rev-vdW-DF2": [-8.4, -4.6, -1.9], "r²SCAN+rVV10": [-9.7, -5.6, -2.8], "optB88-vdW": [-7.7, -4.0, -1.4], "RPBE": [-6.8, -3.2, -0.8], "range": [2.9, 2.4, 2.0], "range_without_RPBE": [2.0, 1.6, 1.4]}}, "from_the_gas": {"about": "Of an ideal gas that is trapped at every collision, and then either leaves or takes this step, on 15 sites a nm². It assumes a free way to where the path begins, which may be a ready hole in the layer, so the real chance may be orders of magnitude lower.", "collisions_per_site_and_s_at_10_Pa": [15000.0, 14000.0, 13000.0], "log10_chance_per_collision_if_the_way_in_is_free": {"rev-vdW-DF2": [-25.0, -21.2, -18.6], "r²SCAN+rVV10": [-24.6, -20.9, -18.3], "optB88-vdW": [-26.5, -22.5, -19.6], "RPBE": [-36.2, -30.5, -26.5], "range": [11.6, 9.6, 8.2], "range_without_RPBE": [1.9, 1.6, 1.3]}}}, "in_rev-vdW-DF2": {"apart": {"N2*": "N to 1 Ru", "N*": "N to 3 Ru"}, "along_the_path": {"before": {"eV_against_the_top_on_the_structures_mesh": -1.2, "parting_N1–N2_Å": 1.24, "bonded": "N to 2 Ru (×2)"}, "top": {"eV_against_the_top_on_the_structures_mesh": 0.0, "parting_N1–N2_Å": 1.79, "bonded": "N to 3 Ru; N to 2 Ru"}, "after": {"eV_against_the_top_on_the_structures_mesh": -1.73, "parting_N1–N2_Å": 2.71, "bonded": "N to 3 Ru (×2)"}}, "at_the_top": {"bonds_to_the_slab_Å": {"N1–Ru(s)": [1.96, 2.01, 2.24], "N2–Ru(s)": [1.99, 1.99]}, "own_bonds_Å": {"N1–N2": 1.79}, "bader_charge_e": -1.26, "bader_charges_e": {"N1": -0.67, "N2": -0.59}, "work_function_eV": {"the_layer_alone": 2.71, "with_it": 2.97}, "wavenumbers_cm-1": "574i 231 404 502 559 601", "to_the_nearest_spectators_Å": ["N1–N(l) 2.80", "N1–N(l) 2.84", "N2–N(l) 2.85"], "structure_Å": "N1 0.00 0.00 1.21; N2 0.82 -1.58 1.40; Ru(s) 1.43 -0.45 -0.12; Ru(s) 0.08 1.80 -0.11; Ru(s) -1.33 -0.52 -0.14; Ru(s) 0.09 -2.71 -0.07; N(l) 2.76 0.43 1.09; N(l) -1.22 2.56 1.14; N(l) -0.03 -4.28 1.13"}}, "notes": ["In RPBE the reactant lies above the free molecule at this structure, so barriers and rates from that state mean little there."], "run_times": ["a search for a fragment's layers with the learned potential PET-MAD (104 atoms): 1,012 s on 16 vCPUs (AMD EPYC).", "anneals by molecular dynamics, and relaxations with a learned potential, and not DFT (84 atoms): 112 s on one shared H100.", "relaxations with a learned potential, and not DFT (84 atoms): 1 s on one shared H100.", "rev-vdW-DF2 relaxation of a slab in our DFT code, 5 runs (84 atoms): 34 to 67 s each on 16 vCPUs (AMD EPYC).", "rev-vdW-DF2 single point on a slab in our DFT code, with a search for lower electronic states, 3 runs (84 to 86 atoms): 15 to 211 s each on 16 vCPUs (AMD EPYC).", "a search for a fragment's poses with the learned potential PET-MAD (66 atoms): 91 s on 16 vCPUs (AMD EPYC).", "a search for a step's saddles with the learned potential PET-MAD, 2 runs (66 to 86 atoms): 223 to 581 s each on 16 vCPUs (AMD EPYC).", "a search for a fragment's poses among spectators with the learned potential PET-MAD (86 atoms): 172 s on 16 vCPUs (AMD EPYC).", "rev-vdW-DF2 search for a saddle and its ends in our DFT code, with the learned potential PET-MAD choosing the steps (86 atoms): 728 s on 16 vCPUs (AMD EPYC).", "r²SCAN+rVV10 single point on a slab in our DFT code, with a search for lower electronic states, 2 runs (84 to 86 atoms): 114 to 147 s each on 16 vCPUs (AMD EPYC).", "optB88-vdW single point on a slab in our DFT code, with a search for lower electronic states, 2 runs (84 to 86 atoms): 36 s each on 16 vCPUs (AMD EPYC).", "RPBE single point on a slab in our DFT code, with a search for lower electronic states, 2 runs (84 to 86 atoms): 31 to 35 s each on 16 vCPUs (AMD EPYC).", "rev-vdW-DF2 force constants of an adsorbate by finite differences in our DFT code (86 atoms): 126 s on 16 vCPUs (AMD EPYC)."]}